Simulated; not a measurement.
{"film": "amorphous In–Ga oxide (In:Ga = 1:1)", "defect": "an oxygen vacancy", "method": "Plane-wave PAW DFT in VASP 6.6.1, with the potentials In_d, Ga_d_GW, Zn, O and H, at 450 eV, in a periodic amorphous cell of about 72 metal atoms, made self-consistent at the one k-point (¼, ¼, ¼). Each run begins with a rough one in PBEsol, which in a charged cell gives a BRMIX warning, as it starts from neutral atoms. Every run is a single point at a structure that r²SCAN relaxed in our DFT code, in a cell that a learned potential had quenched. A defect's structure is a minimum from a search about one site. It needn't be the lowest there, nor its charge the stable one. The cell has one defect for about 100 O, and a uniform background cancels any charge. Its O are matched to the perfect film's by the least movement, which also names any vacant site, and a distance from the defect is from the nearest of that site and its H. The O K edge is the absorption of X-rays by one O's 1s electron, in the dipole approximation, as the mean of three polarisations. The cell is made self-consistent, without spin, with a whole 1s electron or half of one taken from that O and from the cell, in the meta-GGA r²SCAN or LAK. With that density held, the empty levels are found at four special k-points. A line's energy is its level, plus the cost in total energy of the whole hole in the same functional, plus one constant for each method, which puts crystalline ZnO's highest peak at 537.6 eV, the median of seven published spectra, which span 1.1 eV. Lines are Gaussians, 1 eV wide at half height, and there are no vibrations or excitations of a second electron. Everything is for 528 to 548 eV. The edge is where the cross-section first reaches 0.25 Mb, the mean energy is weighted by it, and a peak is a maximum that stands out by 3% of the highest. An initial-state shift is the depth of r²SCAN's 1s level with no hole, less the mean in the perfect cell. For that, the levels of the half of the atoms that lie furthest from the defect are aligned with the perfect cell's. The O is the hydroxyl's, or at a vacancy the one within 4 Å whose level the vacancy changes most, up or down. It's compared with the O at the same site of the perfect film. A film's spectrum would be the mean over all its O. In, Ga and Zn count as bonded to O within 2.65, 2.35 and 2.5 Å, and to H within 2.45, 2.2 and 2.25, and H to O within 1.3.", "film's_making": "The film is modelled by 8 cubic, periodic and stoichiometric cells of 180 atoms, with no surface and no hydrogen of their own. A learned potential cooled each from a melt, at 10 K/ps from 1,900 to 700 K, at no pressure. r²SCAN relaxed the cells to zero pressure, though a cube keeps a shear stress of about 1 GPa, and aged them: it put a vacancy (neutral, and +2) or a proton at each O, or a hydride beside each metal atom, relaxed, undid that and relaxed again, and kept any form that was over 0.04 eV lower with no O–O or metal–metal bond. A wider search can still find lower ones. A sputtered or ALD film isn't made so, and its structure may differ.", "known_errors": "At three sites in r²SCAN with a whole hole, a 3×3×3 mesh in place of the four k-points changed the cross-section by 1% on average, and moved the edge and peaks by at most 0.1 eV, though a faint peak can come or go. No larger cell was tried, and no second code has repeated a spectrum.", "lab_check": "Six measured peaks of crystalline β-Ga₂O₃, In₂O₃ and Mg(OH)₂ were compared with our nearest ones. On the scale that we had fixed beforehand, from the highest peaks of ZnO and MgO, r²SCAN's with a whole hole were 1.0 eV off on average, or 30% of the peaks' spacing, which misses our bar of 15%. That matched different peaks of MgO, so after seeing the spectra we set the scale here on ZnO alone. On it the miss is 0.5 eV (15%) with a whole hole in either functional, which is no fresh test. Half a hole does as well on the oxides, but gives no separate first peak in the hydroxide. The heights weren't checked, and we found no measured spectrum of a film like these or of a defect.", "series": "O K edges: oxygen vacancies in amorphous In–Ga oxide (In:Ga = 1:1)", "cell": {"name": "cell 7, site 74", "atoms_with_no_defect": "In36 Ga36 O108", "side_Å": 13.26, "film's_density_g/cm³": 6.02}, "charge": "0", "metals_about_the_vacant_site_in_the_perfect_film": "In3Ga", "atoms_within_4_Å_of_the_defect_or_described_below,_by_their_numbers_in_this_cell,_xyz_in_Å": "the vacant site: 0.00 0.00 0.00; Ga 64: -0.21 1.54 -0.24; In 21: 0.88 0.07 1.89; In 25: 1.26 -0.33 -2.24; O 122: 1.29 1.64 -1.55; In 6: -1.48 -2.00 0.82; O 74: 0.13 -1.83 1.99; O 174: 0.20 -2.09 -1.71; O 116: -1.83 1.78 -1.25; O 110: -0.86 1.01 2.79; O 176: 2.50 1.50 1.25; O 96: 2.64 -1.25 1.46; O 144: -2.62 -1.82 -0.82; O 163: 0.30 3.23 0.62; O 136: 3.22 -0.45 -1.47; Ga 39: 3.44 1.05 -0.32; O 120: -0.43 -0.37 -3.69; O 171: -3.24 -0.96 1.60; Ga 36: 0.68 -3.74 -1.00", "O": "atom 163", "is": "the most changed O within 4 Å", "neighbours_(and_how_many_O_each_metal_has)": "Ga at 1.83 Å (4 O), Ga at 1.92 Å (4 O), Ga at 1.96 Å (3 O)", "from_the_defect_Å": 3.3, "in_the_perfect_film": "Ga at 1.85 Å (4 O), Ga at 1.88 Å (4 O), Ga at 1.95 Å (4 O)", "moved_from_there_Å": 0.06, "initial-state_shift_in_r²SCAN_eV": 0.73, "of_which_the_change_from_the_perfect_film_eV": -0.35, "absorption_in_the_perfect_film": {"cross-section_in_Mb_at_every_0.5_eV_from_528_eV": {"r²SCAN, whole hole": "0.00 0.00 0.00 0.00 0.00 0.00 0.00 0.00 0.02 0.06 0.21 0.56 1.02 1.42 1.43 1.22 1.05 0.88 0.78 0.73 0.76 0.79 0.75 0.69 0.61 0.50 0.40 0.34 0.33 0.35 0.38 0.37 0.35 0.36 0.38 0.38 0.35 0.30 0.26 0.27 0.31", "r²SCAN, half a hole": "0.00 0.00 0.00 0.00 0.00 0.00 0.00 0.01 0.03 0.09 0.19 0.34 0.61 0.92 1.16 1.35 1.46 1.34 1.07 0.90 0.91 0.96 0.97 0.93 0.83 0.70 0.56 0.50 0.47 0.48 0.49 0.45 0.41 0.42 0.45 0.45 0.40 0.33 0.31 0.34 0.35", "LAK, whole hole": "0.00 0.00 0.00 0.00 0.00 0.00 0.00 0.00 0.02 0.07 0.23 0.60 1.05 1.41 1.38 1.15 1.00 0.85 0.76 0.71 0.73 0.76 0.72 0.66 0.59 0.50 0.39 0.32 0.31 0.33 0.36 0.36 0.35 0.35 0.37 0.38 0.34 0.29 0.25 0.26 0.30"}, "peaks_in_eV_(and_Mb)": {"r²SCAN, whole hole": "534.7 (1.49), 538.5 (0.79), 545.3 (0.38)", "r²SCAN, half a hole": "536.0 (1.46), 538.8 (0.97)", "LAK, whole hole": "534.7 (1.46), 538.5 (0.76), 545.3 (0.38)"}, "edge_eV": {"r²SCAN, whole hole": 533.07, "r²SCAN, half a hole": 533.22, "LAK, whole hole": 533.03}, "mean_energy_eV": {"r²SCAN, whole hole": 538.58, "r²SCAN, half a hole": 539.05, "LAK, whole hole": 538.55}}, "absorption_with_the_defect": {"cross-section_in_Mb_at_every_0.5_eV_from_528_eV": {"r²SCAN, whole hole": "0.00 0.00 0.00 0.00 0.00 0.00 0.01 0.04 0.11 0.21 0.37 0.64 1.04 1.26 1.06 0.88 0.91 0.95 0.96 0.98 0.94 0.82 0.66 0.57 0.51 0.43 0.38 0.38 0.38 0.38 0.38 0.37 0.36 0.35 0.36 0.36 0.33 0.30 0.30 0.31 0.30", "r²SCAN, half a hole": "0.00 0.00 0.00 0.00 0.00 0.01 0.03 0.07 0.12 0.20 0.31 0.48 0.71 0.94 1.05 1.08 1.12 1.11 1.13 1.19 1.20 1.06 0.92 0.81 0.69 0.59 0.56 0.52 0.51 0.50 0.48 0.44 0.41 0.41 0.43 0.42 0.38 0.36 0.36 0.34 0.31", "LAK, whole hole": "0.00 0.00 0.00 0.00 0.00 0.00 0.01 0.04 0.12 0.21 0.38 0.68 1.07 1.22 1.00 0.84 0.88 0.92 0.95 0.95 0.90 0.79 0.63 0.55 0.50 0.42 0.36 0.36 0.36 0.37 0.37 0.36 0.35 0.35 0.36 0.35 0.32 0.29 0.29 0.31 0.30"}, "peaks_in_eV_(and_Mb)": {"r²SCAN, whole hole": "534.5 (1.26), 537.4 (0.98)", "r²SCAN, half a hole": "537.8 (1.21)", "LAK, whole hole": "534.4 (1.23), 537.2 (0.95)"}, "edge_eV": {"r²SCAN, whole hole": 532.66, "r²SCAN, half a hole": 532.74, "LAK, whole hole": 532.64}, "mean_energy_eV": {"r²SCAN, whole hole": 538.57, "r²SCAN, half a hole": 538.94, "LAK, whole hole": 538.53}}, "change_from_the_perfect_film_eV": {"edge": {"r²SCAN, whole hole": -0.41, "r²SCAN, half a hole": -0.48, "LAK, whole hole": -0.39}, "mean energy": {"r²SCAN, whole hole": -0.02, "r²SCAN, half a hole": -0.11, "LAK, whole hole": -0.02}}, "run_times": ["r²SCAN ground state, with core levels and field gradients, in VASP, 2 runs (179 to 180 atoms): 503 to 663 s each on 16 vCPUs (AMD EPYC).", "r²SCAN single point with a core hole, and its absorption at that density, in VASP, 2 runs (179 to 180 atoms): 1,666 to 2,251 s each on 16 vCPUs (AMD EPYC, Intel Xeon).", "r²SCAN single point with half a core hole, and its absorption at that density, in VASP, 2 runs (179 to 180 atoms): 1,167 to 3,029 s each on 16 vCPUs (AMD EPYC).", "LAK single point with a core hole, and its absorption at that density, in VASP, 2 runs (179 to 180 atoms): 2,320 to 2,741 s each on 16 vCPUs (Intel Xeon).", "LAK ground state, with core levels and field gradients, in VASP, 2 runs (179 to 180 atoms): 903 to 1,135 s each on 16 vCPUs (AMD EPYC)."]}